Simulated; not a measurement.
{"formula": "C16H16O2", "space_group": "P2_1/c", "property": "band gap", "method": {"name": "HSE06, without phonons or spin–orbit coupling, but for the values that name the coupling", "program": "dft", "known_error": ""}, "notes": ["HSE06's band edges were sought on its k-mesh, at points where the ground state's bands lie at or near their edges, and where its own levels pointed to a narrower gap. So a place that symmetry doesn't fix is usually taken from those bands, and is only rough.", "Coordinates of k are in the reciprocal axes of the conventional cell."], "structure": {"cell": {"a": 5.523, "b": 9.801, "c": 12.162, "beta": 116.62}, "sites": [["C", "4e", 0.017, 0.0173, 0.3478], ["C", "4e", 0.0664, 0.5293, 0.9681], ["C", "4e", 0.1219, 0.0235, 0.1682], ["C", "4e", 0.1525, 0.5331, 0.7872], ["C", "4e", 0.2612, 0.6367, 0.0221], ["C", "4e", 0.3453, 0.6455, 0.8415], ["C", "4e", 0.3959, 0.6938, 0.9639], ["C", "4e", 0.4014, 0.1954, 0.9797], ["H", "4e", 0.0659, 0.5809, 0.3785], ["H", "4e", 0.1287, 0.5981, 0.196], ["H", "4e", 0.1302, 0.557, 0.6081], ["H", "4e", 0.2058, 0.226, 0.974], ["H", "4e", 0.3059, 0.6752, 0.1127], ["H", "4e", 0.2887, 0.094, 0.1844], ["H", "4e", 0.3776, 0.1696, 0.8881], ["H", "4e", 0.4599, 0.104, 0.0375], ["O", "4e", 0.4606, 0.699, 0.7852]], "relaxed_in": "r²SCAN+rVV10", "starting_structure": "a measured one from the Crystallography Open Database"}, "values": {"band_gap_eV": 1.54, "gap_type": "indirect", "valence_top_at": "Γ", "conduction_bottom_at": "near k = (0.5, 0.38, 0)", "least_direct_gap_eV": 1.7, "least_direct_gap_at": "zone-boundary point k = (0.5, 0, 0)", "band_gap_with_spin_orbit_eV": 1.54}, "ground_state": {"method": "r²SCAN+rVV10", "program": "dft", "energy_above_hull_meV_per_atom": 169, "band_gap_eV": 1.1, "magnetic_order": "none"}, "notes_on_the_results": {"notes": ["Spin–orbit coupling doesn't change the gap in r²SCAN on this structure, and so is taken not to change HSE06's.", "The remaining notes are on the crystal's structure and ground state.", "Its volume ends 6% smaller than in the measured structure from which it began. The calculation leaves out thermal and zero-point expansion."]}, "run_times": {"this_property": ["HSE06 single point with band energies (68 atoms, 24 k-points, bands at 5 k-points): 23 s on 32 vCPUs (AMD EPYC).", "r²SCAN single point, 2 runs (68 atoms): 7 s (16 k-points) and 14 s (72 k-points) on 16 vCPUs (Intel Xeon).", "r²SCAN single point with band energies, 3 runs (68 atoms, 16 k-points): from 14 s (bands at 9 k-points) to 27 s (bands at 69 k-points) on 16 vCPUs (Intel Xeon), summing to 65 s.", "r²SCAN+SOC single point with band energies (68 atoms, 16 k-points, with a search for the band edges over many further k-points): 38 s on 16 vCPUs (AMD EPYC).", "Together these used 45 vCPU-minutes.", "Of these, the runs added for a study of the band edges with spin–orbit coupling (methods run: r²SCAN, r²SCAN+SOC) used 33 vCPU-minutes.", "A calculation may also rest on runs that weren't added for it."]}}